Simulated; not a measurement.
{"formula": "BaIn2Se4", "space_group": "Fddd", "property": "doping limits", "method": {"name": "r²SCAN+rVV10 supercells of the charged native defects, at one k-point, corrected for their size, and set against HSE06's band edges", "program": "VASP 6.6.1, with our DFT code for the band edges and the permittivity, and pydefect 0.10.1 for the correction", "known_error": "Where two crystals' limits differed by 0.75 eV or more, the one with the lower value had reached the higher measured carrier density in 26 of 26 p-type pairs, mostly against three oxides, and 36 of 47 n-type ones, and in wide gaps the limits can be too hopeful by 0.7 eV or more."}, "notes": ["The limits are from vacancies of Ba, In and Se; interstitial Ba, In and Se; the antisites Se on Ba, Se on In, Ba on Se, In on Se, In on Ba and Ba on In. Of the sites of Se, only three were calculated. Net charges are in brackets, with any spin. With its electrons paired, each is taken at its usual charges, or, if it has none, at growing charges of both signs, up to one that is too great for it, and beyond 4 only as far as its ions' full charges lead. Unpaired electrons are tried where one of those states has a level for them. A listed state needn't be the defect's stable one anywhere in the gap, and at a high charge may include carriers that the host traps beside it. The supercell has 56 atoms, and its images lie 13.2 Å apart. There, at one mean-value k-point, away from Γ, VASP relaxed 140 defect structures with PBEsol, and then, with r²SCAN+rVV10, each defect's best at each charge that it held. A relaxation stops, often at its first step in the second functional, once it is predicted to gain under 4 meV more in the first or 8 meV in the second, and that gain is counted. One that runs out of steps may have up to 50 meV left. The size correction (after Kumagai and Oba) uses a static permittivity of 8.0 to 10.6 by axis.", "A limit is the Fermi level at which the first of these native defects costs nothing, and says nothing of whether a dopant dissolves or is shallow.", "The remaining notes are on the crystal's structure and ground state.", "The gap in r²SCAN+rVV10 is typically 20 to 30% too narrow, by our tests."], "values": {"host_band_gap_eV": 2.67, "p_type_limit_above_valence_band_eV": 0.09, "n_type_limit_below_conduction_band_eV": 0.0, "growth_for_these_limits": "the best for each doping"}, "structure": {"origin_choice": 2, "cell": {"a": 13.639, "b": 22.529, "c": 22.768}, "sites": [["Ba", "8a", 0.125, 0.125, 0.125], ["Ba", "8b", 0.125, 0.125, 0.625], ["Ba", "16g", 0.125, 0.125, 0.3726], ["In", "32h", 0.0868, 0.3043, 0.2498], ["In", "32h", 0.1245, 0.2613, 0.7507], ["Se", "32h", 0.001, 0.25, 0.3372], ["Se", "32h", 0.0014, 0.2504, 0.6633], ["Se", "32h", 0.0043, 0.0927, 0.2488], ["Se", "32h", 0.0166, 0.0853, 0.7512]], "relaxed_in": "r²SCAN+rVV10", "starting_structure": "a calculated one from the Materials Project"}, "ground_state": {"method": "r²SCAN+rVV10", "program": "our DFT code", "energy_above_hull_meV_per_atom": 0, "magnetic_order": "none"}, "notes_on_the_results": {"notes": ["Aligned by the mean electrostatic potential, HSE06's valence-band top lies 0.27 eV below r²SCAN+rVV10's, and its conduction-band bottom 0.19 eV above r²SCAN+rVV10's, whose gap is 2.21 eV with the supercell's settings. The chemical potentials are bounded by the crystal's competing phases, calculated in our DFT code with r²SCAN+rVV10 at 0 K. Any lower form of its own formula is ignored.", "p-type limit: 0.09 eV, counted from the valence-band top into the gap. With the Fermi level there, interstitial Ba (2+) costs nothing. The mean of this limit and that from DD-RSH-CAM's edge is too near zero to tell whether p-type doping is hindered. This is in the growth that favours p-type doping most, with chemical potentials, counted from the elements at 0 K, of −5.39 eV for Ba, −1.68 eV for In and 0.00 eV for Se, in equilibrium with elemental Se and solid In₂Se₃ (structure by analogy). The limit depends on how stable solid In₂Se₃ really is, for which only a predicted structure was used.", "In that growth, with the Fermi level at the valence-band top, the formation energies, in the order in which the donors would pin it, are −0.18 eV for interstitial Ba (2+), −0.08 eV for interstitial In (3+), 0.33 eV for Se on In (3+), 0.24 eV for interstitial In (2+, spin 1/2), 0.37 eV for the Se vacancy (2+), 0.47 eV for Se on In (2+, spin 1/2), 0.35 eV for In on Ba (+), 1.41 eV for Ba on Se (4+), 0.49 eV for interstitial In (+), 1.47 eV for Se on Ba (3+, spin 1/2), 1.02 eV for Se on Ba (2+), 2.12 eV for Se on Ba (4+), 1.60 eV for In on Se (3+), 0.62 eV for Se on In (+), 1.96 eV for Ba on Se (3+, spin 1/2), 2.20 eV for In on Se (2+, spin 1/2), 2.51 eV for Ba on Se (2+), 1.31 eV for Se on Ba (+, spin 1/2), 2.12 eV for the Se vacancy (+, spin 1/2), 2.81 eV for In on Se (+) and 4.19 eV for Ba on Se (+, spin 1/2). Where a defect costs more at a greater charge, by these energies it never takes that charge with the Fermi level in the gap. Interstitial Ba (2+) has 8 Se at 3.31 to 3.44 Å, 4 In at 3.57 to 3.93 Å and 2 Ba at 3.83 to 3.91 Å.", "n-type limit: 0.00 eV, counted from the conduction-band bottom into the gap, and so inside the band. Only with the Fermi level there would interstitial Se (2−) cost nothing. In a gap this wide, the error in that edge leaves it open whether n-type doping is hindered. This is in the growth that favours n-type doping most, with chemical potentials, counted from the elements at 0 K, of −3.66 eV for Ba, −0.06 eV for In and −1.24 eV for Se, in equilibrium with solid Ba₂In₂Se₅ from the Materials Project and solid InSe from the Materials Project.", "In that growth, with the Fermi level at the conduction-band bottom, the formation energies, in the order in which the acceptors would pin it, are 0.01 eV for interstitial Se (2−), 0.10 eV for In on Ba (−), 0.28 eV for the Ba vacancy (2−), 0.87 eV for the In vacancy (3−), 0.61 eV for the Se vacancy (2−), 0.75 eV for the Se vacancy (−, spin 1/2), 2.25 eV for In on Se (3−), 1.67 eV for In on Se (2−, spin 1/2), 1.67 eV for the In vacancy (2−, spin 1/2), 3.51 eV for Ba on Se (4−), 3.96 eV for Se on Ba (4−), 1.04 eV for Ba on In (−), 3.32 eV for Se on Ba (3−, spin 1/2), 1.20 eV for interstitial Se (−, spin 1/2), 2.41 eV for Se on Ba (2−), 2.77 eV for Ba on Se (2−), 1.56 eV for In on Se (−), 2.17 eV for the Ba vacancy (−, spin 1/2), 3.04 eV for Ba on Se (−, spin 1/2) and 3.30 eV for Se on Ba (−, spin 1/2). Where a defect costs more at a greater charge, by these energies it never takes that charge with the Fermi level in the gap. Interstitial Se (2−) has 2 In at 2.70 Å and 2 Ba at 3.24 Å.", "HSE06 often falls short in a gap this wide. DD-RSH-CAM, a hybrid whose exact exchange follows the crystal's screening in r²SCAN, puts the band edges 3.2 eV apart, by our DFT code and without spin–orbit coupling. With its edges in place of HSE06's, the same defects would give a p-type limit of 0.33 eV and an n-type limit of 0.29 eV. In our tests on four oxides and nitrides, published n-type limits lay within about 0.2 eV of DD-RSH-CAM's, and three p-type ones between the two hybrids'.", "In on Se (5+), In on Se (4+) and In on Ba (2+) are left out, since each doesn't hold that charge here, and takes electrons from the valence band or from distant atoms. Ba on Se (3−) is left out, since it doesn't hold that charge here, and gives electrons to the conduction band or to distant atoms. Whether a defect holds a charge was tested only in PBEsol or r²SCAN, so a state that is left out might be held with the Fermi level between r²SCAN's band edge and HSE06's. Both limits lie beyond r²SCAN's own band edges, so such a state could pin the Fermi level sooner."]}, "run_times": {"this_property": ["Our DFT code, r²SCAN single point, 2 runs (56 atoms): 13 s (9 k-points) and 30 s (3×3×3 k-mesh) on 16 vCPUs (AMD EPYC).", "Our DFT code, r²SCAN single point with band energies, 3 runs (56 atoms): from 22 s (9 k-points, bands at 4 k-points) to 35 s (3×3×3 k-mesh, bands at 4 k-points) on 16 vCPUs (AMD EPYC), summing to 90 s.", "Our DFT code, HSE06 single point (56 atoms, 3 k-points): 6.6 min on 32 vCPUs (AMD EPYC).", "Our DFT code, r²SCAN DFPT Γ-point phonons, permittivity and Born charges with their ground state (56 atoms, 2×2×2 k-mesh, further k-points of its own for the field's response): 9.4 min on 16 vCPUs (AMD EPYC).", "pydefect, finite-size charge corrections, 181 runs: 1 to 3 s each on 4 vCPUs, summing to 6.5 min.", "Our DFT code, r²SCAN DFPT permittivity and Born charges with their ground state (56 atoms, 2×2×2 k-mesh, further k-points of its own for the field's response): 6.3 min on 16 vCPUs (AMD EPYC).", "Our DFT code, RPA@r²SCAN dielectric matrix at one q-point with its ground state (56 atoms, 1 k-point, 7,296 empty bands, 100 eV screening cutoff): 57 min on 16 vCPUs (AMD EPYC).", "Our DFT code, DD-RSH-CAM single point (56 atoms, 3 k-points): 8.5 min on 32 vCPUs (AMD EPYC).", "Its runs, timed or not, include those on the perfect crystal, and any on an element, but not those behind its hull of competing phases."]}}